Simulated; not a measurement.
{"formula": "Y5RuSb2", "space_group": "Pnma", "property": "relaxed structure and formation energy", "method": {"name": "r²SCAN+rVV10", "program": "dft"}, "notes": ["A learned potential took the relaxation's first steps, and DFT finished it. No distortion of lower symmetry was looked for, except any that an order of spins or orbitals brings, so the crystal may be unstable against one.", "The values with spin–orbit coupling rest on a further run, with no atom moved. All the others leave it out.", "The hull is built from a list of measured and predicted phases of these elements, in the same method. Most of those were relaxed by a learned potential and then loosely by DFT, which in a few left the potential's cell as it was.", "In our tests the cohesive energies of 22 transition metals missed by 0.4 eV per atom on average, and a compound carries its elements' errors in proportion.", "The states at the Fermi level are averaged over about 0.1 eV.", "A label such as Y1 counts that element's sites, in the structure's order.", "The formation energy is relative to hcp Y (ferromagnetic in r²SCAN+rVV10, unlike the real metal; the moments lower that metal by about 40 meV per Y atom), hcp Ru and rhombohedral Sb.", "Our list of phases has no other structure of this formula, so none was compared."], "structure": {"cell": {"a": 12.212, "b": 8.889, "c": 7.851}, "sites": [["Y", "4c", 0.0027, 0.25, 0.0446], ["Y", "4c", 0.1954, 0.25, 0.6312], ["Y", "4c", 0.2914, 0.25, 0.1593], ["Y", "8d", 0.0673, 0.5357, 0.3217], ["Ru", "4c", 0.0106, 0.25, 0.4316], ["Sb", "8d", 0.1718, 0.0064, 0.9333]], "relaxed_in": "r²SCAN+rVV10", "before_relaxation": {"source": "a guess, made by putting other elements into another crystal's structure, and relaxing or resizing it with learned potentials", "space_group": "Pnma", "cell": {"a": 12.169, "b": 8.978, "c": 7.998}, "sites": [["Y", "4c", 0.0018, 0.25, 0.0466], ["Y", "4c", 0.1926, 0.25, 0.6232], ["Y", "4c", 0.2928, 0.25, 0.1574], ["Y", "8d", 0.0691, 0.5359, 0.3226], ["Ru", "4c", 0.0111, 0.25, 0.4266], ["Sb", "8d", 0.1711, 0.0079, 0.9306]]}}, "values": {"formation_energy_eV_per_atom": -0.889, "energy_above_hull_meV_per_atom": 0, "cohesive_energy_eV_per_atom": 5.14, "band_gap_eV": 0.0, "states_at_fermi_level_per_eV_per_atom": 0.73, "unenhanced_sommerfeld_coefficient_mJ_per_K2_per_mol_of_atoms": 1.72, "density_g_per_cm3": 6.15, "volume_Å3_per_atom": 26.63, "magnetic_order": "none", "formation_energy_with_spin_orbit_eV_per_atom": -0.888, "band_gap_with_spin_orbit_eV": 0.0, "states_at_fermi_level_with_spin_orbit_per_eV_per_atom": 0.73, "dimensions_of_bonding": 3, "is_polar": false, "nearest_neighbours_Å": {"Y–Ru": 2.75, "Y–Sb": 3.12}, "neighbours": {"Y1": "1 Ru at 3.04 Å, 4 Sb at 3.12 Å and 6 Y at 3.44 to 3.64 Å", "Y2": "1 Ru at 2.75 Å and 4 Sb (2 at 3.20 and 2 at 3.22 Å)", "Y3": "1 Ru at 2.77 Å, 4 Sb (2 at 3.16 and 2 at 3.17 Å) and 4 Y (1 at 3.47, 1 at 3.64 and 2 at 3.69 Å)", "Y4": "2 Ru at 2.77 and 2.88 Å (108° apart), 8 Y at 3.31 to 3.85 Å and 3 Sb (1 at 3.32, 1 at 3.33 and 1 at 3.55 Å)", "Ru": "7 Y at 2.75 to 3.04 Å", "Sb": "9 Y at 3.12 to 3.55 Å"}, "lowest_mixture_of_other_formulas": [{"formula": "Y10RuSb5", "space_group": "Pmc2_1", "share_of_atoms": 0.8, "formation_energy_eV_per_atom": -0.995, "structure_is_by_analogy": true}, {"formula": "Y3Ru2", "space_group": "I4/mmm", "share_of_atoms": 0.156, "formation_energy_eV_per_atom": -0.315, "structure_is_by_analogy": true}, {"formula": "Y5Ru2", "space_group": "C2/c", "share_of_atoms": 0.044, "formation_energy_eV_per_atom": -0.303, "structure_is_from": "the Materials Project"}], "energy_above_that_mixture_meV_per_atom": -30}, "notes_on_the_results": {"notes": ["The relaxed crystal is itself among the listed phases, one built by analogy with a form of La₅RuSb₂.", "No lower state came from starting with parallel or opposed spins. The first, coarse run had moments, which died in the relaxation."], "on_the_method": {"known_error": "On compounds with a large volume per atom in our tests, it missed measured formation enthalpies by 0.06 eV per atom and volumes by 1.7% on average. Its competing phases and elements may have used any of our builds. Put on one zero, their energies agreed within 0.13 meV per atom in nine of ten, but about one magnetic run in fifty ended in another state."}}, "run_times": {"relaxation_and_ground_state": ["The learned potential PET-MAD, first guess at the structure, which DFT may not use (32 atoms): 12 s on 4 vCPUs (Intel Xeon).", "r²SCAN+rVV10 single point, 14 runs: from 18 s (32 atoms, 48 k-points, light settings) to 8.2 min (64 atoms, 24 k-points, spin-polarised, light settings) on 16 vCPUs (Intel Xeon), summing to 25 min.", "r²SCAN+rVV10 relaxation, 2 runs (32 atoms, 54 k-points, spin-polarised, 7 steps): 3.4 to 4.9 min each on 16 vCPUs (Intel Xeon).", "r²SCAN+rVV10 single point with band energies (32 atoms, 72 k-points, bands at 72 k-points): 62 s on 16 vCPUs (Intel Xeon).", "r²SCAN+rVV10 single point with density of states (32 atoms, 24 k-points, 192-point k-mesh for the density of states): 70 s on 16 vCPUs (Intel Xeon).", "r²SCAN+rVV10+SOC single point with density of states (32 atoms, 24 k-points, 192-point k-mesh for the density of states): 3.4 min on 16 vCPUs (Intel Xeon).", "Together these used 10 vCPU-hours."]}}